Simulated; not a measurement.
{"series": "Wet etching by water, with 3 further water molecules: Ge–SiH₃, with F or SiH₃ on the centre", "what_changes": "the number of SiH₃ groups on the centre", "about": "These values are gathered from the members' own records, and the series may have further members that aren't given here. A pair of members is compared in the methods that have both. The methods disagree on it if two put it in opposite orders, each by more than any stated margin, and it's otherwise too close to tell if one is within that margin. Signs are counted likewise. A percentage is null where the mean size is within the margin. Agreement between methods doesn't show that they're right.", "quantities": [{"quantity": "the free-energy barrier at 25 °C, in kJ/mol, as the largest rise from the separate reactants, their complex or an intermediate", "methods_and_checks": ["Each cluster is a free molecule, whose name gives the bond that breaks after a dash, or as atoms 1 and 2 of its SMILES, and one step's rate isn't a film's etch rate. The functionals' values are def2-TZVPD single points by PySCF 2.15.1, in SMD water unless another continuum is named, on B3LYP-D4's structures, which a learned potential proposed, and with B3LYP-D4's vibrations. Any CCSD(T) is Psi4 1.11's DLPNO, with MP2's correction to the basis limit and ωB97M-V's solvation. The separate reactants are the cluster alone, and the etchant with its waters, each at 1 mol/L but for water, which is pure. Every method's barrier is along the path whose top is the lowest found by ωB97M-V, though it may start from a minimum beside that path, and every method's highest free energy is on that same path, which needn't be the lowest by the other methods. These calculations missed their check against measurements. ωB97M-V's barriers are 13 kJ/mol (17%) off on average for molecules in water, and order 49 of 53 clearly different pairs rightly, but its differences are about as far off as the measured ones are large. Against films' etch rates it's 27 kJ/mol (30%) off for Si, Ge and their compounds, and 44 (54%) too low for metals' oxides. It orders only 24 of 35 clear pairs of films rightly, and wrongly makes nitride faster than silica in dilute HF, and Ge slower than Si in H₂O₂."], "members": [{"member": "GeF₃–SiH₃", "note": "Associative.", "ωB97M-V": 189.7, "PBE0-D3(BJ)": 179.8, "r²SCAN-D4": 156.6, "LC-ωPBE-D3(BJ)": 186.4, "ωB97M-V in C-PCM": 192.5}, {"member": "Ge(SiH₃)F₂–SiH₃", "note": "Direct.", "ωB97M-V": 161.0, "PBE0-D3(BJ)": 153.2, "r²SCAN-D4": 149.7, "LC-ωPBE-D3(BJ)": 170.6, "ωB97M-V in C-PCM": 172.1}, {"member": "Ge(SiH₃)₂F–SiH₃", "note": "Associative. Its record lists a doubt.", "ωB97M-V": 166.2, "PBE0-D3(BJ)": 160.3, "r²SCAN-D4": 154.5, "LC-ωPBE-D3(BJ)": 173.2, "ωB97M-V in C-PCM": 175.2}, {"member": "Ge(SiH₃)₃–SiH₃", "note": "Direct.", "ωB97M-V": 210.8, "PBE0-D3(BJ)": 214.1, "r²SCAN-D4": 215.5, "LC-ωPBE-D3(BJ)": 224.2, "ωB97M-V in C-PCM": 224.1}], "agreement": {"margin": 4.0, "all methods": {"on_each_member's_sign": {"agree": 4, "disagree": 0}, "on_each_pair's_order": {"agree": 4, "disagree": 0, "too_close_to_tell": 2}}, "PBE0-D3(BJ) against ωB97M-V": {"on_each_member's_sign": {"agree": 4, "disagree": 0}, "on_each_pair's_order": {"agree": 6, "disagree": 0}, "mean_difference": -5.07, "mean_absolute_difference_as_percent_of_the_mean_size": 3.7, "mean_absolute_difference_in_changes_between_members_as_percent_of_their_mean_size": 24.0}, "r²SCAN-D4 against ωB97M-V": {"on_each_member's_sign": {"agree": 4, "disagree": 0}, "on_each_pair's_order": {"agree": 5, "disagree": 0, "too_close_to_tell": 1}, "mean_difference": -12.9, "mean_absolute_difference_as_percent_of_the_mean_size": 8.4, "mean_absolute_difference_in_changes_between_members_as_percent_of_their_mean_size": 65.8}, "LC-ωPBE-D3(BJ) against ωB97M-V": {"on_each_member's_sign": {"agree": 4, "disagree": 0}, "on_each_pair's_order": {"agree": 5, "disagree": 0, "too_close_to_tell": 1}, "mean_difference": 6.67, "mean_absolute_difference_as_percent_of_the_mean_size": 4.6, "mean_absolute_difference_in_changes_between_members_as_percent_of_their_mean_size": 30.5}, "ωB97M-V in C-PCM against ωB97M-V": {"on_each_member's_sign": {"agree": 4, "disagree": 0}, "on_each_pair's_order": {"agree": 5, "disagree": 0, "too_close_to_tell": 1}, "mean_difference": 9.05, "mean_absolute_difference_as_percent_of_the_mean_size": 5.0, "mean_absolute_difference_in_changes_between_members_as_percent_of_their_mean_size": 19.4}}}, {"quantity": "the path's highest free energy above the separate reactants at 25 °C, in kJ/mol", "methods_and_checks": ["Each cluster is a free molecule, whose name gives the bond that breaks after a dash, or as atoms 1 and 2 of its SMILES, and one step's rate isn't a film's etch rate. The functionals' values are def2-TZVPD single points by PySCF 2.15.1, in SMD water unless another continuum is named, on B3LYP-D4's structures, which a learned potential proposed, and with B3LYP-D4's vibrations. Any CCSD(T) is Psi4 1.11's DLPNO, with MP2's correction to the basis limit and ωB97M-V's solvation. The separate reactants are the cluster alone, and the etchant with its waters, each at 1 mol/L but for water, which is pure. Every method's barrier is along the path whose top is the lowest found by ωB97M-V, though it may start from a minimum beside that path, and every method's highest free energy is on that same path, which needn't be the lowest by the other methods. These calculations missed their check against measurements. ωB97M-V's barriers are 13 kJ/mol (17%) off on average for molecules in water, and order 49 of 53 clearly different pairs rightly, but its differences are about as far off as the measured ones are large. Against films' etch rates it's 27 kJ/mol (30%) off for Si, Ge and their compounds, and 44 (54%) too low for metals' oxides. It orders only 24 of 35 clear pairs of films rightly, and wrongly makes nitride faster than silica in dilute HF, and Ge slower than Si in H₂O₂."], "members": [{"member": "GeF₃–SiH₃", "ωB97M-V": 189.7, "PBE0-D3(BJ)": 179.8, "r²SCAN-D4": 156.6, "LC-ωPBE-D3(BJ)": 186.4, "ωB97M-V in C-PCM": 192.5}, {"member": "Ge(SiH₃)F₂–SiH₃", "ωB97M-V": 161.0, "PBE0-D3(BJ)": 153.2, "r²SCAN-D4": 149.7, "LC-ωPBE-D3(BJ)": 170.6, "ωB97M-V in C-PCM": 172.1}, {"member": "Ge(SiH₃)₂F–SiH₃", "ωB97M-V": 166.2, "PBE0-D3(BJ)": 160.3, "r²SCAN-D4": 154.5, "LC-ωPBE-D3(BJ)": 173.2, "ωB97M-V in C-PCM": 175.2}, {"member": "Ge(SiH₃)₃–SiH₃", "ωB97M-V": 210.8, "PBE0-D3(BJ)": 214.1, "r²SCAN-D4": 215.5, "LC-ωPBE-D3(BJ)": 224.2, "ωB97M-V in C-PCM": 224.1}], "agreement": {"margin": 4.0, "all methods": {"on_each_member's_sign": {"agree": 4, "disagree": 0}, "on_each_pair's_order": {"agree": 4, "disagree": 0, "too_close_to_tell": 2}}, "PBE0-D3(BJ) against ωB97M-V": {"on_each_member's_sign": {"agree": 4, "disagree": 0}, "on_each_pair's_order": {"agree": 6, "disagree": 0}, "mean_difference": -5.07, "mean_absolute_difference_as_percent_of_the_mean_size": 3.7, "mean_absolute_difference_in_changes_between_members_as_percent_of_their_mean_size": 24.0}, "r²SCAN-D4 against ωB97M-V": {"on_each_member's_sign": {"agree": 4, "disagree": 0}, "on_each_pair's_order": {"agree": 5, "disagree": 0, "too_close_to_tell": 1}, "mean_difference": -12.9, "mean_absolute_difference_as_percent_of_the_mean_size": 8.4, "mean_absolute_difference_in_changes_between_members_as_percent_of_their_mean_size": 65.8}, "LC-ωPBE-D3(BJ) against ωB97M-V": {"on_each_member's_sign": {"agree": 4, "disagree": 0}, "on_each_pair's_order": {"agree": 5, "disagree": 0, "too_close_to_tell": 1}, "mean_difference": 6.67, "mean_absolute_difference_as_percent_of_the_mean_size": 4.6, "mean_absolute_difference_in_changes_between_members_as_percent_of_their_mean_size": 30.5}, "ωB97M-V in C-PCM against ωB97M-V": {"on_each_member's_sign": {"agree": 4, "disagree": 0}, "on_each_pair's_order": {"agree": 5, "disagree": 0, "too_close_to_tell": 1}, "mean_difference": 9.05, "mean_absolute_difference_as_percent_of_the_mean_size": 5.0, "mean_absolute_difference_in_changes_between_members_as_percent_of_their_mean_size": 19.4}}}, {"quantity": "the free energy of the whole reaction with the neutral reagent, between separate molecules with no explicit water at 25 °C, in kJ/mol", "methods_and_checks": ["Each cluster is a free molecule, whose name gives the bond that breaks after a dash, or as atoms 1 and 2 of its SMILES, and one step's rate isn't a film's etch rate. The functionals' values are def2-TZVPD single points by PySCF 2.15.1, in SMD water unless another continuum is named, on B3LYP-D4's structures, which a learned potential proposed, and with B3LYP-D4's vibrations. Any CCSD(T) is Psi4 1.11's DLPNO, with MP2's correction to the basis limit and ωB97M-V's solvation. The separate reactants are the cluster alone, and the etchant with its waters, each at 1 mol/L but for water, which is pure.", "Against eight measured equilibria, ωB97M-V's net reactions are 28 kJ/mol (109%) too favourable for the four in which HF replaces a borate's OH, and 6 (47%) off on average for the rest."], "members": [{"member": "GeF₃–SiH₃", "ωB97M-V": 4.5, "PBE0-D3(BJ)": 13.8, "r²SCAN-D4": 1.9, "LC-ωPBE-D3(BJ)": 7.6, "CCSD(T)": 5.2, "ωB97M-V in C-PCM": 4.0}, {"member": "Ge(SiH₃)F₂–SiH₃", "ωB97M-V": -40.2, "PBE0-D3(BJ)": -25.7, "r²SCAN-D4": -38.2, "LC-ωPBE-D3(BJ)": -32.5, "CCSD(T)": -36.2, "ωB97M-V in C-PCM": -41.7}, {"member": "Ge(SiH₃)₂F–SiH₃", "ωB97M-V": -25.7, "PBE0-D3(BJ)": -9.4, "r²SCAN-D4": -22.1, "LC-ωPBE-D3(BJ)": -15.6, "CCSD(T)": -18.8, "ωB97M-V in C-PCM": -26.7}, {"member": "Ge(SiH₃)₃–SiH₃", "ωB97M-V": 16.4, "PBE0-D3(BJ)": 32.1, "r²SCAN-D4": 20.3, "LC-ωPBE-D3(BJ)": 28.1, "CCSD(T)": 25.6, "ωB97M-V in C-PCM": 15.9}], "agreement": {"margin": 4.0, "all methods": {"on_each_member's_sign": {"agree": 3, "disagree": 0, "too_close_to_tell": 1}, "on_each_pair's_order": {"agree": 6, "disagree": 0}}, "PBE0-D3(BJ) against ωB97M-V": {"on_each_member's_sign": {"agree": 4, "disagree": 0}, "on_each_pair's_order": {"agree": 6, "disagree": 0}, "mean_difference": 14.0, "mean_absolute_difference_as_percent_of_the_mean_size": 64.3, "mean_absolute_difference_in_changes_between_members_as_percent_of_their_mean_size": 11.1}, "r²SCAN-D4 against ωB97M-V": {"on_each_member's_sign": {"agree": 3, "disagree": 0, "too_close_to_tell": 1}, "on_each_pair's_order": {"agree": 6, "disagree": 0}, "mean_difference": 1.73, "mean_absolute_difference_as_percent_of_the_mean_size": 13.9, "mean_absolute_difference_in_changes_between_members_as_percent_of_their_mean_size": 10.5}, "LC-ωPBE-D3(BJ) against ωB97M-V": {"on_each_member's_sign": {"agree": 4, "disagree": 0}, "on_each_pair's_order": {"agree": 6, "disagree": 0}, "mean_difference": 8.15, "mean_absolute_difference_as_percent_of_the_mean_size": 37.6, "mean_absolute_difference_in_changes_between_members_as_percent_of_their_mean_size": 14.1}, "CCSD(T) against ωB97M-V": {"on_each_member's_sign": {"agree": 4, "disagree": 0}, "on_each_pair's_order": {"agree": 6, "disagree": 0}, "mean_difference": 5.2, "mean_absolute_difference_as_percent_of_the_mean_size": 24.0, "mean_absolute_difference_in_changes_between_members_as_percent_of_their_mean_size": 14.2}, "ωB97M-V in C-PCM against ωB97M-V": {"on_each_member's_sign": {"agree": 3, "disagree": 0, "too_close_to_tell": 1}, "on_each_pair's_order": {"agree": 6, "disagree": 0}, "mean_difference": -0.875, "mean_absolute_difference_as_percent_of_the_mean_size": 4.0, "mean_absolute_difference_in_changes_between_members_as_percent_of_their_mean_size": 1.8}}}]}